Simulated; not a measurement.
{"formula": "CsCuScS3", "space_group": "Cmcm", "property": "band gap", "method": {"name": "HSE06, without phonons or spin–orbit coupling", "program": "dft", "known_error": "We have no test on such magnets, and in our tests on 44 magnetic insulators of 3d metals HSE06 missed the measured gap by 0.7 eV on average."}, "notes": ["Whether the gap is direct is judged in the zone of the magnetic cell, which is twice as large as the crystal's primitive cell and folds its bands.", "The remaining notes are on the crystal's structure and ground state.", "r²SCAN can give a metal moments that are too large, or that the real one lacks, and can choose the wrong order."], "caution": "The crystal's structure or ground state is in some doubt; see the notes after the results.", "values": {"band_gap_eV": 0.27, "gap_type": "indirect", "least_direct_gap_eV": 0.74, "sizes_of_the_largest_moments_within_atomic_spheres_μB": {"Cu": 0.46, "S": 0.14}}, "structure": {"cell": {"a": 3.809, "b": 15.226, "c": 10.112}, "sites": [["Cs", "4c", 0, 0.2611, 0.25], ["Cu", "4c", 0, 0.5419, 0.25], ["Sc", "4a", 0, 0, 0], ["S", "4c", 0, 0.9583, 0.25], ["S", "8f", 0, 0.3894, 0.5512]], "relaxed_in": "r²SCAN", "starting_structure": "a calculated one, made by putting other elements into a structure from the Materials Project or the Crystallography Open Database and relaxing it with the learned potential PET-OMat"}, "ground_state": {"method": "r²SCAN", "program": "dft", "energy_above_hull_meV_per_atom": 22, "band_gap_eV": 0.0, "magnetic_order": "antiferromagnetic", "kind_of_order_is_decided_in_this_method": false}, "notes_on_the_results": {"notes": ["The remaining notes are on the crystal's structure and ground state.", "The magnetic order is undecided, since the lowest states are too close to rank with confidence."]}, "run_times": {"this_property": ["HSE06 single point with band energies, 2 runs (24 atoms, 24 k-points, spin-polarised): 1.8 min (bands at 6 k-points) and 2.3 min (bands at 4 k-points) on 32 vCPUs (Intel Xeon).", "PBEsol+U single point (24 atoms, 6 k-points, spin-polarised): 14 s on 4 vCPUs (Intel Xeon).", "HSE06 single point (24 atoms, 24 k-points, spin-polarised): 57 s on 32 vCPUs (Intel Xeon).", "Together these used 2.7 vCPU-hours."]}}